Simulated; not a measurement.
{"formula": "CoOF3", "space_group": "C2/m", "property": "refractive index and optical absorption", "method": {"name": "r²SCAN+U+rVV10 by independent particles, moved to HSE06's gap, without excitons, local fields, phonons or spin–orbit coupling", "program": "dft", "known_error": "We have no test on magnets, and in our tests on 54 other crystals with direct gaps over 1.2 eV, it missed the refractive index measured below the gap by 3% on average."}, "notes": ["Local fields, which are strong in an O–O pair, would lower the index most along its bond, and can halve the birefringence.", "The onsets share the error of HSE06's gap. In our tests on 44 magnetic insulators of 3d metals, HSE06 missed the measured gap, mostly an edge of absorption, by 0.7 eV on average, and was usually too wide.", "The remaining notes are on the crystal's structure and ground state.", "A non-collinear magnetic order, of which none was calculated, may be lower.", "In our tests on five chlorides and bromides, the gap in r²SCAN with a U was up to 1.5 eV too narrow. We have tested no fluoride, whose gap may be several eV too narrow.", "r²SCAN+U+rVV10 can choose the wrong magnetic order, or give one to a crystal that really has none."], "caution": "Some of these results are doubtful; see the notes after them.", "values": {"refractive_index_at_long_wavelengths": 1.71, "electronic_permittivity": 2.91, "refractive_index_at_589_nm": 1.78, "refractive_index_at_589_nm_by_polarisation": {"along b": 1.69, "at 4° from c": 1.73, "nearly perpendicular to the bc plane": 1.92}, "birefringence_at_long_wavelengths": 0.141, "birefringence_at_589_nm": 0.23, "abbe_number": 8.0, "onset_of_direct_absorption_at_1_per_μm_eV": 2.82, "onset_above_band_gap_eV": 0.04, "onset_of_direct_absorption_at_10_per_μm_eV": 3.0, "direct_absorption_at_589_nm_per_μm": 0, "efficiency_of_an_ideal_solar_cell_0.5_μm_thick_by_direct_absorption_percent": 4.3}, "structure": {"cell": {"a": 9.242, "b": 5.518, "c": 4.82, "beta": 108.19}, "sites": [["Co", "4i", 0.1682, 0, 0.493], ["O", "4i", 0.4507, 0, 0.3834], ["F", "4i", 0.0485, 0, 0.7512], ["F", "8j", 0.1911, 0.2647, 0.2537]], "relaxed_in": "r²SCAN+U+rVV10 (U = 2.3 eV on Co)", "starting_structure": "a calculated one from the Alexandria database"}, "ground_state": {"method": "r²SCAN+U+rVV10", "program": "dft", "energy_above_hull_meV_per_atom": 138, "magnetic_order": "antiferromagnetic", "kind_of_order_is_decided_in_this_method": false}, "notes_on_the_results": {"notes": ["Every transition is moved up by 1.63 eV, which makes the least direct gap 2.82 eV, as in HSE06. The band gap in HSE06 is 2.78 eV, and without phonons nothing is absorbed between the two.", "The transition across r²SCAN+U+rVV10's least direct gap is forbidden or nearly so: its Kane energy 2|p|²/m is under 0.01 eV. No transition at that point up to 3.0 eV higher has a mean Kane energy of 1 eV.", "Some polarisation reaches 1 per μm at 2.82 eV, and each has done so by 3.05 eV. But they don't all reach it at once until 3.92 eV.", "Up to 10 eV, the mean ε₂, smoothed by 0.1 eV, has 6 peaks, of which the lowest in energy and the most prominent are 2.2 at 3.1 eV, 2.5 at 5.0 eV, 3.2 at 7.0 eV and 1.9 at 8.8 eV.", "Sunlight (AM1.5G) offers 3.2 mA/cm² above the band gap of 2.78 eV, of which a film 500 nm thick on a mirror, with no reflection at its front, absorbs 1.9. With only the radiative loss of a perfect absorber with that gap, a film's efficiency would be 4.3%. That is as uncertain as the absorption near the edge.", "The shift exceeds the gap that it corrects, so the strength of the absorption near the edge is uncertain. Where that absorption is strong, the index is uncertain too, even at long wavelengths. In a magnet one shift for all transitions is crude, and those within an ion's own shell, which colour many such crystals, are missing. Local fields would lower the index and the absorption most for light polarised perpendicular to its layers. In our tests on four layered semiconductors, that index less the one within the layers was 0.2 to 0.6 too high, so a large birefringence may be half the real one, and a small one many times too small or of the wrong sign.", "The remaining notes are on the crystal's structure and ground state.", "The crystal holds O₂ or O₃ units that are hardly reduced. They gain from oxygen's fitted energy without having reacted, so it looks more stable than it is."]}, "run_times": {"this_property": ["HSE06 single point with band energies (20 atoms, 36 k-points, bands at 8 k-points, spin-polarised): 49 s on 16 vCPUs (AMD EPYC).", "r²SCAN+U+rVV10 single point with independent-particle optics (20 atoms, 168 k-points, 162 bands, k·p interpolation between the k-points, spin-polarised): 65 s on 16 vCPUs (AMD EPYC).", "r²SCAN+U+rVV10 single point with independent-particle optics (20 atoms, 168 k-points, 1 k-point for the optics, 46 empty bands, spin-polarised): 61 s on 16 vCPUs (AMD EPYC).", "Together these used 47 vCPU-minutes."]}}